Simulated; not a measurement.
{"formula": "Cs2Ba2TeO6", "space_group": "C2/m", "property": "band gap", "method": {"name": "HSE06, without phonons or spin–orbit coupling, but for the values that name the coupling", "program": "dft", "known_error": "In our tests on 150 semiconductors to which it gave 1 to 4 eV, HSE06 missed the measured gap by 0.3 eV on average, and was up to about 1 eV too narrow in ionic ones."}, "notes": ["The change that spin–orbit coupling makes to the gap is from HSE06 made self-consistent with it."], "structure": {"cell": {"a": 6.576, "b": 10.929, "c": 7.113, "beta": 105.16}, "sites": [["Cs", "4g", 0, 0.1673, 0], ["Ba", "4h", 0, 0.338, 0.5], ["Te", "2c", 0, 0, 0.5], ["O", "4i", 0.1918, 0, 0.3294], ["O", "8j", 0.1729, 0.1291, 0.6559]], "relaxed_in": "r²SCAN", "starting_structure": "a calculated one from the Alexandria database"}, "values": {"band_gap_eV": 3.67, "gap_type": "direct", "valence_top_at": "Γ", "conduction_bottom_at": "Γ", "least_direct_gap_eV": 3.67, "band_gap_with_spin_orbit_eV": 3.67, "least_direct_gap_with_spin_orbit_eV": 3.67}, "ground_state": {"method": "r²SCAN", "program": "dft", "energy_above_hull_meV_per_atom": 69, "band_gap_eV": 2.7, "band_gap_with_spin_orbit_eV": 2.7, "magnetic_order": "none"}, "run_times": {"this_property": ["HSE06 single point with band energies (11 atoms, 45 k-points, bands at 5 k-points): 49 s on 16 vCPUs (Intel Xeon).", "HSE06 single point (11 atoms, 18 k-points): 4 s on 16 vCPUs (AMD EPYC).", "HSE06+SOC single point (11 atoms, 18 k-points): 19 s on 16 vCPUs (AMD EPYC).", "Together these used 19 vCPU-minutes."]}}